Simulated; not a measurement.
{"formula": "BaZnSn2S6", "space_group": "C2/c", "property": "orbital make-up of the electronic states", "method": {"name": "r²SCAN+rVV10, with Löwdin's projections of the states", "program": "our DFT code", "known_error": "In our tests on 61 crystals, our DFT code and VASP agreed within 0.05 eV on a centre and 1 point on a share nine times in ten, but another choice of orbitals often changes a share by 10 to 60% of itself, and typically moves a centre by 0.1 eV, or by 0.3 for an early metal's d and 0.7 for a metal's p."}, "notes": ["Our DFT code projects the states on free atoms' orbitals, made orthogonal by Löwdin's method, and our own script averages over energy, so counts and shares are approximate.", "A shell's centre is the mean energy of the middle 80% of its filled states, over all its element's atoms, and its marks are the means around their 10% and 90% points. Its count includes its share of the bonds, so a formally empty shell has one too.", "In our tests against measurement (in arXiv:1505.05245 and arXiv:2007.11150), r²SCAN put the d states of Zn and Cd 1.6 to 3.2 eV too high.", "Energies are from the valence-band top, and states are counted down to −17 eV. A shell may have gaps between its marks, so its centre is a mean and needn't be a level. Weight in a distant band can pull a mark far out, and the centre too.", "The shares of the highest filled and the lowest empty state are means over any states that are degenerate with them. Those within 0.3 eV can differ, since a flatter band nearby can outweigh that state.", "The rest of the states lies in shells that aren't named, such as most elements' outer s, or in no orbital, as between the atoms. Most metals' empty p shells aren't projected on, so their neighbours' counts and shares take in part of that weight.", "The empty d shell of Ba is projected on for the shares, and not for the counts.", "The d shell of Ba is wide enough to take in part of the neighbours' states, so its weight in the filled states can be too high.", "These states are calculated without spin–orbit coupling, which would split Ba 5p and Sn 5p.", "The remaining notes are on the crystal's structure and ground state.", "The gap in r²SCAN+rVV10 is typically 20 to 30% too narrow, by our tests."], "structure": {"cell": {"a": 14.096, "b": 11.77, "c": 6.894, "beta": 116.11}, "sites": [["Ba", "4e", 0, 0.1933, 0.25], ["Zn", "4e", 0, 0.6435, 0.25], ["Sn", "8f", 0.233, 0.1022, 0.8917], ["S", "8f", 0.0981, 0.419, 0.1022], ["S", "8f", 0.1276, 0.0221, 0.0548], ["S", "8f", 0.1532, 0.2798, 0.7186]], "relaxed_in": "r²SCAN+rVV10", "starting_structure": "a calculated one from the Alexandria database"}, "values": {"filled_shells": {"Ba 5p": {"electrons_per_atom": 6.0, "centre_eV": -12.19, "lower_mark_eV": -13.0, "upper_mark_eV": -11.6}, "Zn 3d": {"electrons_per_atom": 10.0, "centre_eV": -6.07, "lower_mark_eV": -6.4, "upper_mark_eV": -5.5}, "Sn 5s": {"electrons_per_atom": 1.2, "centre_eV": -8.19, "lower_mark_eV": -13.6, "upper_mark_eV": -4.9}, "Sn 5p": {"electrons_per_atom": 1.9, "centre_eV": null, "lower_mark_eV": null, "upper_mark_eV": -2.1}, "S 3p": {"electrons_per_atom": 4.8, "centre_eV": -2.15, "lower_mark_eV": -5.1, "upper_mark_eV": -0.6}}, "shares_within_0.3_eV_of_the_valence_band_top_percent": {"S 3p": 92, "Zn 3d": 3, "Ba 5d": 1, "Sn 5p": 1, "the rest": 3}, "shares_within_0.3_eV_of_the_conduction_band_bottom_percent": {"S 3p": 41, "Sn 5s": 32, "Ba 5d": 9, "Sn 5p": 4, "the rest": 13}, "shares_of_the_highest_filled_state_percent": {"S 3p": 94, "Zn 3d": 1, "Sn 5p": 1, "the rest": 3}, "shares_of_the_lowest_empty_state_percent": {"S 3p": 35, "Sn 5s": 32, "Ba 5d": 4, "Sn 5p": 2, "the rest": 27}}, "ground_state": {"method": "r²SCAN+rVV10", "program": "our DFT code", "energy_above_hull_meV_per_atom": 91, "magnetic_order": "none"}, "notes_on_the_results": {"notes": ["Part of Sn 5p lies far down, among the s bands, which pull its lower mark down to −12.7 eV, and can pull its centre too, which comes out at −5.93 eV, so neither is given as a value.", "Ba 5p nowhere holds most of the states, so it has no band of its own."]}, "run_times": {"this_property": ["Our DFT code, r²SCAN+rVV10 single point with density of states, 2 runs (20 atoms, 36 k-points, 441-point k-mesh for the density of states): 53 to 55 s each on 16 vCPUs (AMD EPYC).", "Of these, the runs added for the analysis of the shells (methods run: r²SCAN+rVV10) used 14 vCPU-minutes.", "Of these, the runs added for the analysis of the band edges (methods run: r²SCAN+rVV10) used 15 vCPU-minutes.", "A calculation may also rest on runs that weren't added for it."]}}